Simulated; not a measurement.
{"formula": "Pd6InGe", "space_group": "P4/mmm", "property": "Bader charges", "method": {"name": "r²SCAN, with Bader's analysis of the density", "program": "our DFT code", "known_error": "In our tests on over 100 crystals, our DFT code's and VASP's mean charges of an element differed by 0.01 e in the median, and by about 0.3 e at most, in perchlorates, where our DFT code's match a calculation with all the electrons."}, "notes": ["Sites are numbered by element in the order of the structure's list, and are given only where an element's atoms differ by 0.05 e or more.", "A Bader charge is not an oxidation state: in a salt it's usually smaller, and in an alloy it also counts how the atoms share the space.", "Our own script averages the atoms' charges, and gives any maximum of the density on a bond between two like atoms of a non-metal or metalloid to those atoms.", "Electrons between the atoms, as in an electride, count as an atom's unless the density has a maximum there."], "values": {"mean_charges_e": {"Pd": -0.23, "In": 0.85, "Ge": 0.5}, "charges_of_unlike_sites_e": {"Pd1": -0.3, "Pd2": -0.15, "Pd3": -0.23}, "mean_basin_volumes_Å3": {"Pd": 15.8, "In": 14.6, "Ge": 13.5}}, "structure": {"cell": {"a": 3.962, "c": 7.842}, "sites": [["Pd", "1a", 0, 0, 0], ["Pd", "1b", 0, 0, 0.5], ["Pd", "4i", 0, 0.5, 0.2606], ["In", "1c", 0.5, 0.5, 0], ["Ge", "1d", 0.5, 0.5, 0.5]], "relaxed_in": "r²SCAN", "starting_structure": "a calculated one from the Alexandria database"}, "ground_state": {"method": "r²SCAN", "program": "our DFT code", "energy_above_hull_meV_per_atom": 62, "magnetic_order": "none"}, "run_times": {"this_property": ["Our DFT code, r²SCAN single point with Bader charges (8 atoms, 810 k-points): 27 s on 4 vCPUs (AMD EPYC)."]}}